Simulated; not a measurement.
{"formula": "Bi2Te", "space_group": "P-3m1", "property": "phonon-limited electrical resistivity", "method": {"name": "An attempt at harmonic phonons and their coupling to the electrons by linear response in r²SCAN, without spin–orbit coupling", "program": "dft", "known_error": "In our tests it gave 0.35 to 1.6 times the measured resistivities of 37 compounds, and typically 0.85 times."}, "notes": ["The run wasn't on the structure given, but on the one to which it relaxes again in r²SCAN without dispersion forces."], "caution": "The crystal's structure or ground state is in some doubt; see the notes after the results.", "structure": {"cell": {"a": 4.466, "c": 18.233}, "sites": [["Bi", "2c", 0, 0, 0.3412], ["Bi", "2d", "1/3", "2/3", 0.1091], ["Bi", "2d", "1/3", "2/3", 0.4308], ["Te", "1a", 0, 0, 0], ["Te", "2d", "1/3", "2/3", 0.7984]], "relaxed_in": "r²SCAN+rVV10", "starting_structure": "a calculated one from the Alexandria database"}, "values": {"resistivity_300K_microohm_cm": null}, "ground_state": {"method": "r²SCAN+rVV10", "program": "dft", "energy_above_hull_meV_per_atom": 5, "magnetic_order": "none"}, "notes_on_the_results": {"notes": ["No value is given. On its mesh of k-points, and without spin–orbit coupling, r²SCAN gives it a gap of about 0.2 eV, so the linear response wasn't started. The crystal may be a semiconductor, or a semimetal whose small pockets that mesh misses.", "The remaining notes are on the crystal's structure and ground state.", "The ground state's bands, in r²SCAN+rVV10, touch or overlap only slightly, and that functional can close a real gap."]}, "run_times": {"this_property": ["r²SCAN single point (9 atoms, 36 k-points): 4 s on 4 vCPUs (Intel Xeon 6975P-C).", "r²SCAN relaxation, 2 runs (9 atoms): 16 s (98 k-points, 8 steps) and 23 s (144 k-points, 6 steps) on 4 vCPUs.", "Together these used 2.9 vCPU-minutes."]}}